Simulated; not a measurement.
{"formula": "GdH2Br", "space_group": "R-3m", "property": "one free layer's structure and bands, and the energy to peel it off the crystal", "method": {"name": "r²SCAN+rVV10, with HSE06 for the gap that is marked so", "program": "dft", "known_error": "Layers with moments or a Hubbard U are all but untested against measurement, and in our tests of r²SCAN+rVV10 on others its exfoliation energies lay within the wide scatter of measurements for three crystals and 35% under the one measurement for a fourth, the gaps of 11 monolayers were on average a fifth narrower than tunnelling spectra give on a substrate (which itself narrows them), and the ionisation energies of three dichalcogenides were within 0.15 eV of the usual values on a substrate, so that with the narrow gaps their affinities came out 0.4 to 0.6 eV too large, while wide-gap BN's ionisation energy was 1.5 eV too small. Those tests were all without HSE06."}, "notes": ["The gap is called direct or indirect in the zone of the layer's magnetic cell.", "X lies along the layer's a, and Y along its b.", "The layer's values leave out spin–orbit coupling.", "The free layer keeps the order of spins that it has within the crystal, and no other was tried.", "The shortest contact between the crystal's layers is Br–Br.", "The layer was relaxed with about 14 Å of vacuum between its images, keeping its symmetry, and wasn't tested for distortions or unstable vibrations. Its cell is converged to about 0.3% by its stress, with any steps made between relaxations in fixed cells.", "The space group and the ground state are the bulk crystal's, as are the sizes of the errors in the later notes, though their warnings about the method hold for the layer too.", "The remaining notes are on the crystal's structure and ground state.", "The gap in r²SCAN+rVV10 is typically 20 to 30% too narrow, by our tests.", "r²SCAN+rVV10 can choose the wrong magnetic order, or give one to a crystal that really has none."], "caution": "Some of these results are doubtful; see the notes after them.", "values": {"exfoliation_energy_meV_per_Å2": 15.0, "exfoliation_energy_meV_per_atom": 23, "layer_band_gap_eV": 1.9, "layer_gap_is_direct": false, "layer_least_direct_gap_eV": 2.17, "layer_valence_top_at": "Γ", "layer_conduction_bottom_at": "a point 0.8 of the way from Γ to X", "layer_band_gap_hse06_eV": 2.55, "layer_ionisation_energy_eV": 5.73, "layer_electron_affinity_eV": 3.83, "layer_magnetic_order": "antiferromagnetic", "layer_thickness_between_outermost_nuclei_Å": 7.15, "layer_strain_when_freed_percent": 0.0, "layer_spacing_in_the_crystal_Å": 10.32, "shortest_contact_between_layers_Å": 3.86}, "structure": {"free_layer": {"layer_group_in_its_standard_setting": "p-3m1", "cell": {"a": 3.791, "b": 6.565, "gamma": 90.0}, "columns": ["element", "x", "y", "height_Å", "moment_within_its_sphere_μB"], "atoms": [["Gd", 0.0005, 0.3335, -1.623, 6.84], ["Gd", 0.5005, 0.8335, -1.623, -6.84], ["Gd", 0.0005, 0.6665, 1.623, 6.84], ["Gd", 0.5005, 0.1665, 1.623, -6.84], ["H", 0.0005, 0.0003, -1.415, 0.0], ["H", 0.5005, 0.5003, -1.415, 0.0], ["H", 0.0005, 0.6668, -0.629, 0.0], ["H", 0.5005, 0.1668, -0.629, 0.0], ["H", 0.0005, 0.3332, 0.629, 0.0], ["H", 0.5005, 0.8332, 0.629, 0.0], ["H", 0.0005, 0.9997, 1.415, 0.0], ["H", 0.5005, 0.4997, 1.415, 0.0], ["Br", 0.0005, 0.6668, -3.574, 0.01], ["Br", 0.5005, 0.1668, -3.574, -0.01], ["Br", 0.0005, 0.3332, 3.574, 0.01], ["Br", 0.5005, 0.8332, 3.574, -0.01]], "relaxed_in": "r²SCAN+rVV10"}, "bulk_crystal": {"cell": {"a": 3.791, "c": 30.956}, "sites": [["Gd", "6c", 0, 0, 0.1143], ["H", "6c", 0, 0, 0.187], ["H", "6c", 0, 0, 0.4543], ["Br", "6c", 0, 0, 0.282]], "relaxed_in": "r²SCAN+rVV10", "starting_structure": "a calculated one, made by putting other elements into a structure from the Materials Project or the Crystallography Open Database and relaxing it with the learned potential PET-OMat"}}, "ground_state": {"method": "r²SCAN+rVV10", "program": "dft", "energy_above_hull_meV_per_atom": 0, "magnetic_order": "antiferromagnetic"}, "notes_on_the_results": {"notes": ["Where the edges lie is less sure than the gap, since other valleys may come close.", "In HSE06, by the DFT code, at the same positions and without spin–orbit coupling, the layer's gap is 2.55 eV. The crystal's gap in HSE06 is 2.54 eV.", "The cell given is the layer's magnetic one, with 2 times the area of its chemical cell."]}, "run_times": {"this_property": ["r²SCAN+rVV10 single point, 7 runs (16 atoms, spin-polarised): from 4 s to 13 s (both of those: 72 k-points) on 16 vCPUs, summing to 64 s.", "r²SCAN+rVV10 relaxation in a fixed cell, 2 runs (16 atoms, spin-polarised): 6 s (72 k-points, 2 steps) and 11 s (24 k-points, cell with vacuum, 3 steps) on 16 vCPUs.", "r²SCAN+rVV10 single point with band energies, 2 runs (16 atoms, 24 k-points, spin-polarised, cell with vacuum): 7 s (bands at 18 k-points) and 38 s (bands at 53 k-points) on 16 vCPUs.", "HSE06 single point with band energies, 2 runs (16 atoms, spin-polarised): 18 s (30 k-points, bands at 1 k-point) and 26 s (18 k-points, bands at 2 k-points, cell with vacuum) on 16 vCPUs.", "Together these used 45 vCPU-minutes."]}}